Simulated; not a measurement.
{"formula": "FeGeAsO", "space_group": "P4/nmm", "property": "lattice thermal conductivity", "of": {"temperature_K": 300}, "method": {"name": "harmonic phonons by finite displacements in r²SCAN+rVV10", "program": "Our DFT code for the forces and phonopy 4.13 for the interpolation, with our own scripts for the force constants and sums", "known_error": "In our tests of r²SCAN, 11 of 136 crystals with a measured structure had an imaginary mode, and in 7 crystals whose lowest mode was at 20i to 73i cm⁻¹, VASP's lay within 9 cm⁻¹ of it."}, "notes": ["Its magnetic state has less symmetry than its space group, as has any distortion that comes with it, which can split modes, and where it makes two kinds of one named point, the softer is listed.", "The electrons are smeared by 0.15 eV, which weakens any anomaly that comes from the Fermi surface.", "The k-points can move a metal's low modes far: in our tests a denser mesh raised one by half in one metal, and made a large imaginary one real in another.", "The remaining notes are on the crystal's structure and ground state.", "r²SCAN+rVV10 can give a metal moments that are too large, or that the real one lacks, and can choose the wrong order."], "caution": "Some of these results are doubtful; see the notes after them.", "values": {"conductivity_W_per_m_K": null}, "structure": {"origin_choice": 2, "cell": {"a": 4.118, "c": 8.888}, "sites": [["Fe", "2c", 0.25, 0.25, 0.4969], ["Ge", "2a", 0.75, 0.25, 0], ["As", "2c", 0.25, 0.25, 0.8326], ["O", "2b", 0.75, 0.25, 0.5]], "relaxed_in": "r²SCAN+rVV10", "starting_structure": "a calculated one from the Open Quantum Materials Database"}, "ground_state": {"method": "r²SCAN+rVV10", "program": "our DFT code", "energy_above_hull_meV_per_atom": 460, "magnetic_order": "antiferromagnetic"}, "notes_on_the_results": {"notes": ["No conductivity was calculated, since the Boltzmann equation needs every phonon to be real.", "The imaginary modes weren't calculated again with more k-points, although too few can make one where the bands are steep.", "There are imaginary modes at 4 of the 6 wavevectors that were calculated. The lowest calculated mode is 39i cm⁻¹ at M. It has 55% of its kinetic energy on As and 45% on Ge. So in r²SCAN the crystal would distort at 0 K, but that functional can invent such a mode in a magnetic metal. In our test it gave a stable ferromagnet (hcp Co) a mode of about 250i cm⁻¹ in two codes, where PBEsol has a real one at 266 cm⁻¹. The interpolation between the waves goes down to 68i cm⁻¹, which may be its own error.", "The remaining notes are on the crystal's structure and ground state.", "In its magnetic order, a distortion strains the crystal by up to 0.4%, which is averaged out in the structure that is given."]}, "run_times": {"this_property": ["Our DFT code, r²SCAN+rVV10 single point, 35 runs (spin-polarised): from 36 s (16 atoms, 288 k-points) to 5.9 min (32 atoms, 144 k-points) on 16 vCPUs, summing to 1.9 h.", "phonopy, phonon spectrum and thermal properties from given force constants (8 atoms): 1 s on 4 vCPUs (AMD EPYC).", "phonopy, phonon density of states from given force constants (8 atoms): 1 s on 4 vCPUs (AMD EPYC).", "Together these used 30 vCPU-hours."]}}